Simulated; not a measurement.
{"formula": "CsBa2NpO5", "space_group": "Immm", "property": "electric field gradients and quadrupole couplings", "method": {"name": "r²SCAN+U (U = 1 eV on Np)", "program": "dft", "known_error": "In our tests on 74 crystals, none a known magnet or with a U, 83 quadrupole couplings lay typically 10% from the measured ones, but small ones can be far off, and in four salts with nearly degenerate d orbitals Fe's Mössbauer splittings were mostly 1.6 to 3 times too large."}, "notes": ["The gradients are for atoms at rest. Vzz is the tensor's principal value of largest size. A coupling is the size of eQVzz/h, for the isotope's tabulated quadrupole moment Q (Stone, IAEA, INDC(NDS)-0833, 2021). A site's number counts its element's sites in the structure's order.", "Spin–orbit coupling is left out, which can move the gradients at and beside Np. In our tests it moved some heavy elements' by next to nothing, and Bi's in Bi₂Se₃ by over half.", "The gradients are those of the magnetic state, whose order, uneven filling of the orbitals or slight distortion can give a site a gradient or an asymmetry that the structure's symmetry forbids. Where it makes a site's atoms differ, the largest is given. An NQR line leaves out the hyperfine field of that order, which would split it.", "The remaining notes are on the crystal's structure and ground state.", "The ground state's moments on neptunium are the spins alone, without the orbital moments that spin–orbit coupling brings. The real moments on neptunium, and their order, may be quite different, or they may vanish.", "With spin–orbit coupling a gap in r²SCAN+U is usually too narrow, so it needn't be nearer the real one than the gap without.", "r²SCAN+U can choose the wrong magnetic order, or give one to a crystal that really has none."], "caution": "Some of these results are doubtful; see the notes after them.", "structure": {"cell": {"a": 4.467, "b": 6.689, "c": 12.159}, "sites": [["Cs", "2a", 0, 0, 0], ["Ba", "4j", 0.5, 0, 0.2752], ["Np", "2c", 0.5, 0.5, 0], ["O", "2d", 0.5, 0, 0.5], ["O", "8l", 0, 0.2102, 0.3688]], "relaxed_in": "r²SCAN+U (U = 1 eV on Np)", "starting_structure": "a calculated one from the Alexandria database"}, "values": {"sites": {"Cs": {"Vzz_1e21_V_per_m2": 16.9, "asymmetry": 0.32, "isotope": "133Cs", "quadrupole_coupling_size_MHz": 1.4, "highest_NQR_line_MHz": 0.297}, "Ba": {"Vzz_1e21_V_per_m2": 9.3, "asymmetry": 0.56, "isotope": "137Ba", "quadrupole_coupling_size_MHz": 53.1, "highest_NQR_line_MHz": 27.9}, "Np": {"Vzz_1e21_V_per_m2": null}, "O1": {"Vzz_1e21_V_per_m2": -1.36, "asymmetry": 0.22, "Vzz_axis": "along b", "isotope": "17O", "quadrupole_coupling_size_MHz": 0.841, "highest_NQR_line_MHz": 0.25}, "O2": {"Vzz_1e21_V_per_m2": -1.16, "asymmetry": 0.24, "Vzz_axis": "at 86° to its shortest bond (to Np)", "isotope": "17O", "quadrupole_coupling_size_MHz": 0.717, "highest_NQR_line_MHz": 0.213}}}, "ground_state": {"method": "r²SCAN+U", "program": "dft", "energy_above_hull_meV_per_atom": 0, "magnetic_order": "antiferromagnetic"}, "notes_on_the_results": {"notes": ["In 10²¹ V/m², Vzz comes out as +15.4 (asymmetry 0.87) at Np. That isn't given as a value, since the f shell may be partly filled, and this calculation can't be relied on for which of its orbitals are filled.", "By Löwdin's projections, O1's p orbital along the axis of Vzz holds 1.67 electrons, and the two across it 1.59 each on average; O2's p orbital along the axis of Vzz holds 1.66 electrons, and the two across it 1.60 each on average. These counts move charge from anions to cations, so they compare only between sites with like neighbours, and to about 0.03 electron. In our tests an imbalance of under 0.2 electron followed the gradient poorly.", "Where the asymmetry is near 1, Vzz's sign and axis say little.", "The remaining notes are on the crystal's structure and ground state.", "The electrons with a U may settle in several states, and this is the lowest that a search found in this cell."]}, "run_times": {"this_property": ["r²SCAN+U single point with electric field gradients (18 atoms, 120 k-points, spin-polarised): 32 s on 16 vCPUs (Intel Xeon).", "r²SCAN+U single point (18 atoms, 120 k-points, spin-polarised): 47 s on 16 vCPUs (Intel Xeon).", "Together these used 21 vCPU-minutes."]}}